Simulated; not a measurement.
{"formula": "Rb5SmO4", "space_group": "Pmmn", "property": "band gap", "method": {"name": "HSE06, without phonons or spin–orbit coupling", "program": "our DFT code", "known_error": "In our tests on six semiconductors with 4f electrons in the core, HSE06's gap was narrower than the measured one, mostly an edge of absorption, by 0.35 eV on average and by up to 0.6."}, "notes": ["Real 4f levels can lie within the gap, and absorb light below it.", "The remaining notes are on the crystal's structure and ground state.", "Sm is calculated as trivalent, with its 4f electrons held in the core, so their moment and levels are left out. Its PAW file is pslibrary's, regenerated with an added f projector that was set by agreement with VASP.", "Sm's empty 4f level may really lie below the conduction band, and narrow the gap."], "values": {"band_gap_eV": 3.02, "gap_type": "direct", "valence_top_at": "Γ", "conduction_bottom_at": "Γ", "least_direct_gap_eV": 3.02}, "structure": {"origin_choice": 2, "cell": {"a": 8.519, "b": 8.985, "c": 6.56}, "sites": [["Rb", "2a", 0.25, 0.25, 0.1707], ["Rb", "8g", 0.0143, 0.5608, 0.2594], ["Sm", "2b", 0.25, 0.75, 0.7848], ["O", "4e", 0.25, 0.5406, 0.9668], ["O", "4f", 0.5287, 0.25, 0.393]], "relaxed_in": "r²SCAN+rVV10", "starting_structure": "a calculated one from the Alexandria database"}, "ground_state": {"method": "r²SCAN+rVV10", "program": "our DFT code", "energy_above_hull_meV_per_atom": 28, "band_gap_eV": 1.99, "magnetic_order_without_4f_moments": "none"}, "run_times": {"this_property": ["Our DFT code, HSE06 single point with band energies (20 atoms, 24 k-points, bands at 4 k-points): 1.9 min on 32 vCPUs (Intel Xeon)."]}}